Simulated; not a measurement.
{"formula": "Lu2Ru3Si5", "space_group": "P4/mnc", "property": "plasma frequency and Fermi velocity", "method": {"name": "r²SCAN", "program": "The DFT code and BoltzTraP2 26.3.1", "known_error": "In our tests on 28 metals, its plasma frequencies missed the measured ones by 13% in the median and were mostly too high, most of all in the magnets Fe and FeSn, at 1.7 and 2.6 times the measured."}, "notes": ["BoltzTraP2 interpolated the bands from 252 irreducible k-points. The sums over the Fermi surface are at 300 K, without spin–orbit coupling. The plasma frequency is Drude's, unscreened. All electrons are taken to have one mean free path λ, which isn't calculated. Correlations that make electrons heavier are left out."], "caution": "The crystal's structure or ground state is in some doubt; see the notes after the results.", "values": {"plasma_frequency_eV": 1.78, "rms_fermi_velocity_1e5_m_per_s": 3.04, "resistivity_times_mean_free_path_1e-16_ohm_m2": 49.8, "lowest_plasma_frequency_eV": 1.41, "highest_plasma_frequency_eV": 2.34, "resistivity_times_mean_free_path_along_best_axis_1e-16_ohm_m2": 30.8, "resistivity_times_mean_free_path_along_worst_axis_1e-16_ohm_m2": 71.8}, "structure": {"cell": {"a": 10.617, "c": 5.514}, "sites": [["Lu", "8h", 0.072, 0.2366, 0], ["Ru", "4d", 0, 0.5, 0.25], ["Ru", "8h", 0.3561, 0.6251, 0], ["Si", "4e", 0, 0, 0.2439], ["Si", "8g", 0.1739, 0.6739, 0.25], ["Si", "8h", 0.1805, 0.4745, 0]], "relaxed_in": "r²SCAN", "starting_structure": "a measured one from the Crystallography Open Database"}, "ground_state": {"method": "r²SCAN", "program": "dft", "energy_above_hull_meV_per_atom": 0, "magnetic_order": "none"}, "notes_on_the_results": {"notes": ["The plasma frequency is 1.41 eV in the ab plane and 2.34 along c, with a root mean square of 1.78. On their own k-mesh, these sums have 0.20 states per eV and atom at the Fermi level.", "The resistivity times λ is 71.8 × 10⁻¹⁶ Ω m² in the ab plane and 30.8 along c, with a harmonic mean of 49.8.", "The remaining notes are on the crystal's structure and ground state.", "Learned potentials relaxed some other structures of this formula and put them higher, and DFT didn't calculate them, so one may still be lower."]}, "run_times": {"this_property": ["r²SCAN single point with band energies, 7 runs (40 atoms, 72 k-points): from 37 s (bands at 48 k-points) to 5.2 min (bands at 320 k-points) on 16 vCPUs, summing to 20 min.", "BoltzTraP2, band interpolation and Boltzmann transport, 4 runs (40 atoms, 10 bands): from 2 s (106 irreducible k-points) to 3 s (48 irreducible k-points) on 4 vCPUs (AMD EPYC), summing to 10 s.", "Together these used 5.3 vCPU-hours."]}}